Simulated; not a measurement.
{"formula": "Cu4Au2Al", "space_group": "I4/mmm", "property": "plasma frequency and Fermi velocity", "method": {"name": "r²SCAN", "program": "The DFT code and BoltzTraP2 26.3.1", "known_error": "In our tests on 28 metals, its plasma frequencies missed the measured ones by 13% in the median and were mostly too high, most of all in the magnets Fe and FeSn, at 1.7 and 2.6 times the measured."}, "notes": ["BoltzTraP2 interpolated the bands from 452 irreducible k-points. The sums over the Fermi surface are at 300 K, without spin–orbit coupling. The plasma frequency is Drude's, unscreened. All electrons are taken to have one mean free path λ, which isn't calculated. Correlations that make electrons heavier are left out."], "values": {"plasma_frequency_eV": 6.26, "rms_fermi_velocity_1e5_m_per_s": 8.89, "resistivity_times_mean_free_path_1e-16_ohm_m2": 11.7, "lowest_plasma_frequency_eV": 5.9, "highest_plasma_frequency_eV": 6.43, "resistivity_times_mean_free_path_along_best_axis_1e-16_ohm_m2": 11.3, "resistivity_times_mean_free_path_along_worst_axis_1e-16_ohm_m2": 12.7}, "structure": {"cell": {"a": 5.189, "c": 7.642}, "sites": [["Cu", "8f", 0.25, 0.25, 0.25], ["Au", "4c", 0, 0.5, 0], ["Al", "2a", 0, 0, 0]], "relaxed_in": "r²SCAN", "starting_structure": "a calculated one from the Alexandria database"}, "ground_state": {"method": "r²SCAN", "program": "dft", "energy_above_hull_meV_per_atom": 65, "magnetic_order": "none"}, "notes_on_the_results": {"notes": ["The plasma frequency is 6.43 eV in the ab plane and 5.90 along c, with a root mean square of 6.26. On their own k-mesh, these sums have 0.28 states per eV and atom at the Fermi level.", "The resistivity times λ is 11.3 × 10⁻¹⁶ Ω m² in the ab plane and 12.7 along c, with a harmonic mean of 11.7."]}, "run_times": {"this_property": ["r²SCAN single point with band energies, 2 runs (7 atoms, 432 k-points): 15 s (bands at 180 k-points) and 19 s (bands at 75 k-points) on 4 vCPUs (Intel Xeon).", "r²SCAN single point with band energies, 3 runs (7 atoms, 432 k-points): from 9 s (bands at 320 k-points) to 24 s (bands at 452 k-points) on 16 vCPUs, summing to 54 s.", "BoltzTraP2, band interpolation and Boltzmann transport, 3 runs (7 atoms, 3 bands): from 10 s (75 irreducible k-points) to 12 s (452 irreducible k-points) on 4 vCPUs (Intel Xeon), summing to 32 s.", "Together these used 19 vCPU-minutes."]}}